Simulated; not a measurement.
{"formula": "AgCu2PS4", "space_group": "Pmn2_1", "property": "point defect", "of": {"defect": "Mg on Cu's site"}, "method": {"name": "r²SCAN supercell at one k-point, searched from several starting structures in PBEsol, corrected for its size, and set against HSE06's band edges", "program": "VASP 6.6.1, with our DFT code for the band edges and the permittivity, and pydefect 0.10.1 for the correction", "known_error": "Twenty donors' levels were 0.15 eV from measured ones on average, but the seven deeper than 0.1 eV were 0.4 off and the worst 1.4; formation energies were 0.5 eV off for Schottky and Frenkel pairs, nearly all in halides, and a like calculation of neutral oxygen vacancies was 0.8 eV off."}, "notes": ["Charges from +1 to −1 were calculated, in a supercell of 64 atoms whose images lie 11.6 Å apart. There, at one mean-value k-point, away from Γ, VASP relaxed ten defect structures with PBEsol, and then, with r²SCAN, the best at each charge that the defect held. A relaxation stops, often at its first step in the second functional, once it is predicted to gain under 4 meV more in the first or 8 meV in the second, and that gain is counted. One that runs out of steps may have up to 50 meV left. The size correction (after Kumagai and Oba) uses a static permittivity of 9.3 to 9.8 by axis.", "This Mg has its usual valence at a charge of +1, so at −1 the last electrons may be trapped on the host's atoms beside it, or lie in its own 3s shell. Only the nearest neighbours are listed, so longer bonds may be left out. HSE06 often makes so wide a gap too narrow, by a few tenths of an eV or, in the widest, by over 2 eV, so levels may lie further from one edge or both than is given, and one just inside the true gap may be missed. The edges' error also passes into the formation energies of charged states, and of those with a shallow or localised carrier.", "The remaining notes are on the crystal's structure and ground state.", "r²SCAN puts Cu's and Ag's filled d levels too high, so such a compound's gap is typically 0.6 to 1.1 eV too narrow, and can close."], "caution": "Some of these results are doubtful; see the notes after them.", "structure": {"cell": {"a": 7.634, "b": 6.267, "c": 6.176}, "sites": [["Ag", "2a", 0, 0.1481, 0], ["Cu", "4b", 0.2486, 0.3189, 0.501], ["P", "2a", 0, 0.813, 0.5087], ["S", "2a", 0, 0.1344, 0.5936], ["S", "2a", 0, 0.7789, 0.1741], ["S", "4b", 0.2204, 0.6624, 0.6334]], "relaxed_in": "r²SCAN", "starting_structure": "a calculated one from the Materials Project"}, "values": {"host_band_gap_eV": 2.42, "stable_charges": [1, -1], "further_charges_may_be_stable": true, "transition_levels": [{"charges": "+1/-1", "above_valence_band_eV": 1.98, "below_conduction_band_eV": 0.44}], "formation_energy_with_fermi_level_at_valence_band_top_eV": {"+1": 0.07, "0": 2.08, "-1": 4.03}, "formation_energy_with_fermi_level_in_mid_gap_eV": 1.28, "growth_for_these_energies": {"favours_the_defect": "most", "chemical_potentials_from_elements_at_0_K_eV": {"Mg": -2.88, "Cu": -0.27}, "in_equilibrium_with": ["elemental Ag", "solid Cu₃PS₄ from the Materials Project", "solid MgS from the Materials Project", "solid Ag₂MgP₂S₆ from the Materials Project"]}, "capture_of_a_carrier": {"charge_before": -1, "captures": "hole", "zero_phonon_line_eV": 1.95, "relaxation_energy_eV": 0.54, "mean_phonon_energy_meV": 28, "huang_rhys_factor": 18.9, "classical_barrier_to_nonradiative_capture_eV": 0.93, "emission_peak_if_radiative_eV": 1.41, "emission_width_at_300_K_eV": 0.41}}, "ground_state": {"method": "r²SCAN", "program": "our DFT code", "energy_above_hull_meV_per_atom": 0, "magnetic_order": "none"}, "notes_on_the_results": {"notes": ["Aligned by the mean electrostatic potential, HSE06's valence-band top lies 0.68 eV below r²SCAN's, and its conduction-band bottom 0.20 eV above r²SCAN's, whose gap is 1.53 eV with the supercell's settings. Unless it is said below, a deep level stays put while those edges move, so its depth changes by that edge's shift.", "The level (+1/−1) takes more than one electron at once, but there the charge 0 lies 0.03 eV higher, so near that a negative U isn't shown.", "At a charge of +1, it has 4 S at 2.40 to 2.43 Å, where Cu had 4 S at 2.28 to 2.31 Å. At a charge of −1, it has 4 S at 2.31 to 2.48 Å, where Cu had 4 S at 2.28 to 2.31 Å, and one S atom has moved 0.7 Å off its site.", "At a charge of −1 the defect can capture a hole from the valence-band top, which frees 1.95 eV. The atoms then move, by 6.0 amu^½ Å in mass-weighted distance, and give 0.54 eV to phonons, so the emission peaks at 1.41 eV. Of that relaxation, 0.04 eV is the correction for the cell's size, mostly for the ions' polarisation beyond it. The motion and its forces are only those within the cell. By the forces that set off that motion, the phonons' mean energy is 28 meV, and so the Huang–Rhys factor is 19. That makes the band 0.29 eV wide at half its height in the cold, and 0.41 eV at 300 K. The two states' parabolas cross 0.93 eV up, which is the classical barrier to capture without light. Any error in HSE06's gap passes into these energies. This capture is at the level (0/−1), 1.95 eV above the valence-band top and 0.47 eV below the conduction-band bottom. That isn't among the levels above, since the state at a charge of 0 misses being stable by 0.03 eV where it comes nearest. In that state, with one unpaired electron and 63% of the atoms' spin on one P and two S, it has 4 S at 2.35 to 2.43 Å, where Cu had 4 S at 2.28 to 2.31 Å. Stiff modes rule the phonons' mean energy, so the Huang–Rhys factor is a lower bound. In our tests in GaN, this method's emission peaks were 0.15 to 0.9 eV too low.", "These further numbers aren't settled. At a charge of 0 the search for a trapped electron found one that is bound by 0.56 eV, but only 22% of it lies on its leading atom. The distortion that traps the electron costs 0.57 eV, so that its light would peak at 1.30 eV."]}, "run_times": {"this_property": ["Our DFT code, r²SCAN single point (16 atoms, 36 k-points): 14 s on 4 vCPUs (AMD EPYC).", "Our DFT code, HSE06 single point with band energies (16 atoms, 36 k-points, bands at 4 k-points): 96 s on 16 vCPUs (AMD EPYC).", "Our DFT code, r²SCAN single point with band energies (16 atoms, 64 k-points, bands at 4 k-points): 18 s on 4 vCPUs (AMD EPYC).", "Our DFT code, r²SCAN DFPT Γ-point phonons, permittivity and Born charges with their ground state (16 atoms, 54 k-points, 54-point k-mesh for the density and further k-points of its own for the field's response): 81 s on 16 vCPUs (AMD EPYC).", "pydefect, finite-size charge corrections, 16 runs: 2 to 3 s each on 4 vCPUs (Intel Xeon), summing to 33 s.", "Its runs, timed or not, include those on the perfect crystal, and any on an element, but not those behind its hull of competing phases."]}}